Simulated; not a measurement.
{"formula": "ZnS", "space_group": "P6_3mc", "property": "orbital make-up of the electronic states", "method": {"name": "r²SCAN, with Löwdin's projections of the states", "program": "our DFT code", "known_error": "In our tests on 61 crystals, our DFT code and VASP agreed within 0.05 eV on a centre and 1 point on a share nine times in ten, but another choice of orbitals often changes a share by 10 to 60% of itself, and typically moves a centre by 0.1 eV, or by 0.3 for an early metal's d and 0.7 for a metal's p."}, "notes": ["Our DFT code projects the states on free atoms' orbitals, made orthogonal by Löwdin's method, and our own script averages over energy, so counts and shares are approximate.", "A shell's centre is the mean energy of the middle 80% of its filled states, over all its element's atoms, and its marks are the means around their 10% and 90% points. Its count includes its share of the bonds, so a formally empty shell has one too.", "In our tests against measurement (in arXiv:1505.05245 and arXiv:2007.11150), r²SCAN put the d states of Zn and Cd 1.6 to 3.2 eV too high.", "Energies are from the valence-band top, and states are counted down to −17 eV. A shell may have gaps between its marks, so its centre is a mean and needn't be a level. Weight in a distant band can pull a mark far out, and the centre too.", "The shares of the highest filled and the lowest empty state are means over any states that are degenerate with them. Those within 0.3 eV can differ, since a flatter band nearby can outweigh that state.", "The remaining notes are on the crystal's structure and ground state.", "The gap in r²SCAN is typically 20 to 30% too narrow, by our tests."], "caution": "Some of these results are doubtful; see the notes after them.", "structure": {"cell": {"a": 3.81, "c": 43.577}, "sites": [["Zn", "2a", 0, 0, 0], ["Zn", "2a", 0, 0, 0.2142], ["Zn", "2b", "1/3", "2/3", 0.0714], ["Zn", "2b", "1/3", "2/3", 0.2856], ["Zn", "2b", "1/3", "2/3", 0.4286], ["Zn", "2b", "1/3", "2/3", 0.6428], ["Zn", "2b", "1/3", "2/3", 0.8571], ["S", "2a", 0, 0, 0.0535], ["S", "2a", 0, 0, 0.2677], ["S", "2b", "1/3", "2/3", 0.1249], ["S", "2b", "1/3", "2/3", 0.3391], ["S", "2b", "1/3", "2/3", 0.4821], ["S", "2b", "1/3", "2/3", 0.6963], ["S", "2b", "1/3", "2/3", 0.9107]], "relaxed_in": "r²SCAN", "starting_structure": "a calculated one from the Materials Project"}, "values": {"filled_shells": {"Zn 3d": {"electrons_per_atom": 10.0, "centre_eV": -6.13, "lower_mark_eV": -6.5, "upper_mark_eV": -5.2}, "S 3p": {"electrons_per_atom": 5.2, "centre_eV": -2.62, "lower_mark_eV": -5.8, "upper_mark_eV": -0.8}}, "shares_within_0.3_eV_of_the_valence_band_top_percent": {"S 3p": 88, "Zn 3d": 10, "the rest": 2}, "shares_within_0.3_eV_of_the_conduction_band_bottom_percent": {"S 3p": 5, "the rest": 95}, "shares_of_the_highest_filled_state_percent": {"S 3p": 89, "Zn 3d": 10, "the rest": 1}, "shares_of_the_lowest_empty_state_percent": {"the rest": 100}}, "ground_state": {"method": "r²SCAN", "program": "our DFT code", "energy_above_hull_meV_per_atom": 0, "magnetic_order": "none"}, "notes_on_the_results": {"notes": ["The rest of the states lies in shells that aren't named, such as most elements' outer s, or in no orbital, as between the atoms. At the conduction-band bottom it is so large that the named shells are a poor description. Most metals' empty p shells aren't projected on, so their neighbours' counts and shares take in part of that weight."]}, "run_times": {"this_property": ["Our DFT code, r²SCAN single point with density of states (28 atoms, 192 k-points, 867-point k-mesh for the density of states): 96 s on 16 vCPUs (AMD EPYC)."]}}